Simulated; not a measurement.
{"series": "Capture at the levels of Mn_C in diamond", "what_changes": "the charge", "about": "These values are gathered from the members' own records, and the series may have further members that aren't given here. A pair of members is compared in the methods that have both. The methods disagree on it if two put it in opposite orders, each by more than any stated margin, and it's otherwise too close to tell if one is within that margin. Signs are counted likewise. A percentage is null where the mean size is within the margin. Agreement between methods doesn't show that they're right.", "quantities": [{"quantity": "the level above the valence band, in eV", "methods_and_checks": ["DFT, in supercells of 120 to 224 sites, with the screened hybrid HSE06, r²SCAN with 1/ε∞ of exact exchange (DD-r²SCAN), the middle-range hybrid HISS and plain r²SCAN. Each has its own band edges and its own curves, along the line between the two charges' minima. A small v is a vacancy. HSE06's levels passed their lab check, missing 55 measured ones, mostly in Si, Ge and GaN, by 0.13 eV on average (10% of the gap), while HISS's and r²SCAN's failed it. HSE06's differences within a host missed by 0.14 eV, nearly their own mean size, its only three in oxides were about 0.4 eV too shallow, and no gate oxide or silicon nitride was checked."], "members": [{"member": "(+1/0)", "HSE06": 1.4, "DD-r²SCAN": 1.63, "HISS": 1.62, "r²SCAN": 1.04}, {"member": "(0/-1)", "HSE06": 3.08, "DD-r²SCAN": 3.22, "HISS": 3.42, "r²SCAN": 2.57}], "agreement": {"margin": 0.03, "all methods": {"on_each_member's_sign": {"agree": 2, "disagree": 0}, "on_each_pair's_order": {"agree": 1, "disagree": 0}}, "DD-r²SCAN against HSE06": {"on_each_member's_sign": {"agree": 2, "disagree": 0}, "on_each_pair's_order": {"agree": 1, "disagree": 0}, "mean_difference": 0.185, "mean_absolute_difference_as_percent_of_the_mean_size": 8.3, "mean_absolute_difference_in_changes_between_members_as_percent_of_their_mean_size": 5.4}, "HISS against HSE06": {"on_each_member's_sign": {"agree": 2, "disagree": 0}, "on_each_pair's_order": {"agree": 1, "disagree": 0}, "mean_difference": 0.28, "mean_absolute_difference_as_percent_of_the_mean_size": 12.5, "mean_absolute_difference_in_changes_between_members_as_percent_of_their_mean_size": 7.1}, "r²SCAN against HSE06": {"on_each_member's_sign": {"agree": 2, "disagree": 0}, "on_each_pair's_order": {"agree": 1, "disagree": 0}, "mean_difference": -0.435, "mean_absolute_difference_as_percent_of_the_mean_size": 19.4, "mean_absolute_difference_in_changes_between_members_as_percent_of_their_mean_size": 8.9}}}, {"quantity": "the mean of the two charges' relaxation energies, in eV", "methods_and_checks": ["DFT, in supercells of 120 to 224 sites, with the screened hybrid HSE06, r²SCAN with 1/ε∞ of exact exchange (DD-r²SCAN), the middle-range hybrid HISS and plain r²SCAN. Each has its own band edges and its own curves, along the line between the two charges' minima. A small v is a vacancy. These missed their lab check: 20 in HSE06, mostly in GaN, were too large by 0.17 eV on average (53% of their mean), as an offset and not a factor, though changes within a host were good to 28%."], "members": [{"member": "(+1/0)", "HSE06": 0.06, "DD-r²SCAN": 0.06, "HISS": 0.06, "r²SCAN": 0.06}, {"member": "(0/-1)", "HSE06": 0.03, "DD-r²SCAN": 0.03, "HISS": 0.03, "r²SCAN": 0.04}], "agreement": {"margin": 0.03, "all methods": {"on_each_member's_sign": {"agree": 1, "disagree": 0, "too_close_to_tell": 1}, "on_each_pair's_order": {"agree": 0, "disagree": 0, "too_close_to_tell": 1}}, "DD-r²SCAN against HSE06": {"on_each_member's_sign": {"agree": 1, "disagree": 0, "too_close_to_tell": 1}, "on_each_pair's_order": {"agree": 0, "disagree": 0, "too_close_to_tell": 1}, "mean_difference": 0.0, "mean_absolute_difference_as_percent_of_the_mean_size": 0.0, "mean_absolute_difference_in_changes_between_members_as_percent_of_their_mean_size": null}, "HISS against HSE06": {"on_each_member's_sign": {"agree": 1, "disagree": 0, "too_close_to_tell": 1}, "on_each_pair's_order": {"agree": 0, "disagree": 0, "too_close_to_tell": 1}, "mean_difference": 0.0, "mean_absolute_difference_as_percent_of_the_mean_size": 0.0, "mean_absolute_difference_in_changes_between_members_as_percent_of_their_mean_size": null}, "r²SCAN against HSE06": {"on_each_member's_sign": {"agree": 1, "disagree": 0, "too_close_to_tell": 1}, "on_each_pair's_order": {"agree": 0, "disagree": 0, "too_close_to_tell": 1}, "mean_difference": 0.005, "mean_absolute_difference_as_percent_of_the_mean_size": 11.1, "mean_absolute_difference_in_changes_between_members_as_percent_of_their_mean_size": null}}}]}